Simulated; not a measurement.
{"formula": "C30H26I2N6Pd", "space_group": "P-1", "property": "orbital make-up of the electronic states", "method": {"name": "r²SCAN+rVV10, with Löwdin's projections of the states", "program": "our DFT code", "known_error": "In our tests on 61 crystals, our DFT code and VASP agreed within 0.05 eV on a centre and 1 point on a share nine times in ten, but another choice of orbitals often changes a share by 10 to 60% of itself, and typically moves a centre by 0.1 eV, or by 0.3 for an early metal's d and 0.7 for a metal's p."}, "notes": ["Our DFT code projects the states on free atoms' orbitals, made orthogonal by Löwdin's method, and our own script averages over energy, so counts and shares are approximate.", "A shell's centre is the mean energy of the middle 80% of its filled states, over all its element's atoms, and its marks are the means around their 10% and 90% points. Its count includes its share of the bonds, so a formally empty shell has one too.", "Energies are from the valence-band top, and states are counted down to −12 eV. A shell may have gaps between its marks, so its centre is a mean and needn't be a level. Weight in a distant band can pull a mark far out, and the centre too.", "The shares of the highest filled and the lowest empty state are means over any states that are degenerate with them. Those within 0.3 eV can differ, since a flatter band nearby can outweigh that state.", "The rest of the states lies in shells that aren't named, such as most elements' outer s, or in no orbital, as between the atoms. Most metals' empty p shells aren't projected on, so their neighbours' counts and shares take in part of that weight.", "These states are calculated without spin–orbit coupling, which would split I 5p.", "The remaining notes are on the crystal's structure and ground state.", "In a crystal of molecules, the gap in r²SCAN+rVV10 was typically 35 to 45% narrower than by G₀W₀ in our tests.", "With spin–orbit coupling a gap in r²SCAN+rVV10 is usually too narrow, so it needn't be nearer the real one than the gap without."], "caution": "Some of these results are doubtful; see the notes after them.", "structure": {"cell": {"a": 8.725, "b": 9.518, "c": 9.416, "alpha": 104.42, "beta": 88, "gamma": 114.4}, "sites": [["N", "2i", 0.2756, 0.3214, 0.1608], ["N", "2i", 0.2997, 0.4922, 0.0496], ["N", "2i", 0.362, 0.4757, 0.166], ["H", "2i", 0.0371, 0.0927, 0.7447], ["H", "2i", 0.0504, 0.4464, 0.3241], ["H", "2i", 0.0976, 0.5795, 0.899], ["H", "2i", 0.1186, 0.9337, 0.4813], ["H", "2i", 0.1655, 0.7061, 0.518], ["H", "2i", 0.2602, 0.4477, 0.4394], ["H", "2i", 0.2972, 0.7166, 0.0735], ["H", "2i", 0.3505, 0.3841, 0.6524], ["H", "2i", 0.3754, 0.6425, 0.9082], ["H", "2i", 0.3835, 0.0925, 0.1449], ["H", "2i", 0.4623, 0.1789, 0.613], ["H", "2i", 0.4997, 0.7141, 0.0791], ["H", "2i", 0.5222, 0.9682, 0.6415], ["Pd", "1a", 0, 0, 0], ["C", "2i", 0.0153, 0.1926, 0.7302], ["C", "2i", 0.0346, 0.5494, 0.3102], ["C", "2i", 0.0531, 0.4663, 0.8171], ["C", "2i", 0.0721, 0.8219, 0.3968], ["C", "2i", 0.0806, 0.3378, 0.8388], ["C", "2i", 0.098, 0.6935, 0.4177], ["C", "2i", 0.159, 0.2355, 0.0435], ["C", "2i", 0.1754, 0.3522, 0.9702], ["C", "2i", 0.3046, 0.3546, 0.4229], ["C", "2i", 0.3157, 0.2725, 0.2815], ["C", "2i", 0.3566, 0.3193, 0.5419], ["C", "2i", 0.3724, 0.6517, 0.0256], ["C", "2i", 0.3761, 0.1551, 0.2563], ["C", "2i", 0.42, 0.2043, 0.5192], ["C", "2i", 0.4287, 0.1219, 0.3768], ["I", "2i", 0.2232, 0.9229, 0.8438]], "relaxed_in": "r²SCAN+rVV10", "starting_structure": "a measured one from the Crystallography Open Database"}, "values": {"filled_shells": {"N 2p": {"electrons_per_atom": 2.7, "centre_eV": -5.95, "lower_mark_eV": -10.2, "upper_mark_eV": -2.1}, "H 1s": {"electrons_per_atom": 0.7, "centre_eV": -6.11, "lower_mark_eV": -10.1, "upper_mark_eV": -3.5}, "Pd 4d": {"electrons_per_atom": 9.0, "centre_eV": -1.64, "lower_mark_eV": -4.3, "upper_mark_eV": -0.2}, "C 2p": {"electrons_per_atom": 2.8, "centre_eV": -5.08, "lower_mark_eV": -9.7, "upper_mark_eV": -1.4}, "I 5p": {"electrons_per_atom": 5.4, "centre_eV": -1.02, "lower_mark_eV": -3.0, "upper_mark_eV": -0.1}}, "shares_within_0.3_eV_of_the_valence_band_top_percent": {"I 5p": 66, "Pd 4d": 30, "C 2p": 2, "the rest": 1}, "shares_within_0.3_eV_of_the_conduction_band_bottom_percent": {"N 2p": 38, "C 2p": 31, "I 5p": 11, "Pd 4d": 10, "H 1s": 2, "the rest": 9}, "shares_of_the_highest_filled_state_percent": {"I 5p": 63, "Pd 4d": 34, "C 2p": 2, "the rest": 1}, "shares_of_the_lowest_empty_state_percent": {"N 2p": 47, "C 2p": 35, "I 5p": 4, "Pd 4d": 4, "H 1s": 2, "the rest": 7}}, "ground_state": {"method": "r²SCAN+rVV10", "program": "our DFT code", "energy_above_hull_meV_per_atom": 247, "magnetic_order": "none"}, "notes_on_the_results": {"notes": ["What a shell has below the lowest energy that is counted, as in the 2s bands of N, O and F, is left out, so its count can be short. That limit may run through a band here, so the marks and centres of N 2p and H 1s may depend on it.", "The remaining notes are on the crystal's structure and ground state.", "The crystal's relaxation moved far from the starting structure.", "Its volume ends 8% smaller than in the measured structure from which it began. The calculation leaves out thermal and zero-point expansion."]}, "run_times": {"this_property": ["Our DFT code, r²SCAN+rVV10 single point with density of states (65 atoms, 36 k-points, 294-point k-mesh for the density of states): 4.2 min on 16 vCPUs (Intel Xeon)."]}}